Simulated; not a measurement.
{"formula": "CaB12H12", "space_group": "C2/c", "property": "elastic stiffness", "method": {"name": "r²SCAN, from the stresses under strains of about 1% with the atoms relaxed, at 0 K", "program": "dft", "known_error": "In our tests of r²SCAN on semiconductors and insulators without moments, the bulk modulus was typically 6% from the measured one (167 crystals), and the shear modulus 4%, mostly too high (57)."}, "notes": ["The constants are the independent ones, in Voigt's notation, with x along a and y in the plane of a and b.", "The remaining notes are on the crystal's structure and ground state.", "The gap in r²SCAN is typically 20 to 30% too narrow, by our tests."], "caution": "Some of these results are doubtful; see the notes after them.", "structure": {"cell": {"a": 6.922, "b": 12.485, "c": 10.693, "beta": 89.4}, "sites": [["Ca", "4e", 0, 0.1703, 0.25], ["B", "8f", 0.0371, 0.163, 0.5934], ["B", "8f", 0.083, 0.0486, 0.6868], ["B", "8f", 0.0837, 0.2783, 0.6863], ["B", "8f", 0.1586, 0.0917, 0.8378], ["B", "8f", 0.1558, 0.2336, 0.8361], ["B", "8f", 0.2307, 0.1629, 0.7005], ["H", "8f", 0.0679, 0.1628, 0.4833], ["H", "8f", 0.148, 0.0309, 0.1388], ["H", "8f", 0.1448, 0.3599, 0.6427], ["H", "8f", 0.1055, 0.3378, 0.3375], ["H", "8f", 0.2347, 0.2155, 0.1012], ["H", "8f", 0.2297, 0.4575, 0.1013]], "relaxed_in": "r²SCAN", "starting_structure": "a measured one from the Crystallography Open Database"}, "values": {"bulk_modulus_GPa": null, "shear_modulus_GPa": null, "young_modulus_GPa": null, "poisson_ratio": null, "elastically_stable": false, "elastic_constants_GPa": {"C11": 47.9, "C12": 21.9, "C13": 12.6, "C22": 58.3, "C23": 6.9, "C33": 30.2, "C44": 8.7, "C55": 16.9, "C66": -0.6, "C15": -0.6, "C25": 0.6, "C35": 2.1, "C46": 1.7}, "density_g_per_cm3": 1.31}, "ground_state": {"method": "r²SCAN", "program": "dft", "energy_above_hull_meV_per_atom": 0, "magnetic_order": "none"}, "notes_on_the_results": {"notes": ["The crystal is mechanically unstable, and has no moduli: a strain in the proportions ε₄ = −0.2, ε₆ = 1 lowers its energy. That strain's stiffness is so near zero that a small error could reverse this."]}, "run_times": {"this_property": ["r²SCAN relaxation in a fixed cell for the elastic constants, 9 runs (50 atoms, 48 k-points): from 5 s (1 step) to 58 s (5 steps) on 16 vCPUs, summing to 3.4 min."]}}